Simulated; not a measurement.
{"material": "amorphous SiO₂/largely crystalline HfO₂ with an oxide layer of 75% Ac and 25% Eu", "family": "dipole layers between amorphous silica and largely crystalline hafnia", "design": {"dopant": "Eu", "codopant": "Ac", "share": 75}, "added_cations_1e14_per_cm2": {"Ac": 5.44, "Eu": 1.81}, "method": "Learned potentials made this structure. NEP89 quenched the two films, and PET-MAD relaxed them, and then, with every mass set to 25 u, melted the middle of the stack at 5000 K, held it at 3200 K for 4.5 ps, cooled it to 1400 K in 9 ps and then to 100 K, and relaxed it. r²SCAN in VASP at 420 eV (PAW, Γ point, dipole correction) then relaxed it for up to 12 steps, towards 0.12 eV/Å. Atoms tagged 0 stayed where the potentials put them, and those tagged 2 moved as one body. A threshold shift is the vacuum step of a blank, which is the same stack with a layer of HfO₂, less this stack's. The learned potential is poor for open 4f shells, so it melted Y in place of Eu, and only the DFT relaxation tells the two apart. There Eu is trivalent, with its 4f electrons held in the core, so their levels are left out of the gap. Our DFT code has no PAW file of Eu, Gd or Yb with 4f in the core, so VASP calculated these cells. The undoped ones are our DFT code's.", "check_against_measurements": "This method missed its check: for six elements, differences between mean shifts were 0.32 V off, where 0.25 was allowed and predicting no change gives 0.44. That supports a large change's direction, and not its size. The other quantities are unchecked. No measured shift was compared for Ac. No measured shift was compared for Eu.", "limits": "There is no silicon channel, gate metal or fixed charge, and the layer was put at the interface by hand. The potentials have no explicit long-range electrostatics. PET-MAD's energies favour large dipoles more than r²SCAN's do, so it probably exaggerates differences between layers. The slab's free faces can set its gap. The melt's height is fixed by an assumed volume for each oxide, which the added thickness mostly repeats.", "note": "This is one small glass. Its step scatters from glass to glass by 0.6 to 1.2 V, depending on the layer, so only the mean of many is a prediction. A state's shares are of its weight inside VASP's PAW spheres, and another division would give other shares.", "zero_of_the_shifts": "The blank only adds HfO₂ to HfO₂, which should shift nothing, yet its vacuum step lies 0.26 ± 0.05 V from that of the stack with no layer, for an unknown cause. So the zero of these shifts is unsure by about that much, and those from the blank were mostly more negative than the measured ones.", "threshold_shift_of_all_cells_V": {"mean": -0.591, "standard_error": 0.068, "cells": 127, "mean_from_the_stack_with_no_layer": -0.326}, "r2SCAN": {"vacuum_step_hafnia_less_silica_eV": -1.149, "slab_gap_eV": 3.995, "highest_filled_state_shares": {"O": 0.88, "Si": 0.0, "Hf": 0.01, "Ac": 0.1, "Eu": 0.01}, "lowest_empty_state_shares": {"O": 0.14, "Si": 0.0, "Hf": 0.86, "Ac": 0.0, "Eu": 0.0}, "threshold_shift_V": -0.854, "largest_force_left_eV_per_angstrom": 0.3, "dopants": {"Ac": {"effective_coordination_number": 6.19, "oxygen_bond_angstrom": 2.553, "share_of_its_oxygens_on_Si": 0.54, "share_of_its_oxygens_on_Hf": 0.42}, "Eu": {"effective_coordination_number": 5.44, "oxygen_bond_angstrom": 2.292, "share_of_its_oxygens_on_Si": 0.27, "share_of_its_oxygens_on_Hf": 0.64}}, "Si_O_Si_bridges": 42, "oxygens_on_one_Si": 12, "O_O_bonds": 0}, "structure_from_the_learned_potentials": {"cell_angstrom": [10.5, 10.5, 30.0], "elements": "O O Si O Si Si Si O O O O Si O O O O O O O Si O Si O Si O Si Si O O Si O Si O O O O O Si O O Si O Si Si O O Si O O O O Si Si O O O Si O Si O O O O O O O O Si O Si Si O Hf O O Hf O Hf O O Hf O Hf O O O O O Hf Hf O O Hf O O O O Hf O O Hf O O O O O O O Hf Hf O O O O Hf O Hf O Hf Hf O O Hf Hf Hf O O Hf O O Hf O Hf O O O O Hf O Hf O O O O O Ac Ac O Eu O O O Ac O Ac Ac Ac Eu O O O O O O", "tags": "01110001101101101001010101101101101111000100010111111011000110001001110122111111122221211221121121211211112212212122222112221121222221112211212111111111111111111111", "positions_angstrom": [[1.367, 3.552, 9.039], [1.252, 5.535, 10.734], [6.765, 5.041, 9.598], [4.708, 4.852, 12.698], [2.68, 0.043, 7.244], [1.785, 3.06, 7.543], [7.221, 2.867, 5.928], [4.866, 10.146, 12.612], [8.935, 9.868, 11.011], [1.906, 1.447, 7.476], [6.511, 8.761, 11.188], [5.004, 8.751, 11.786], [5.672, 4.278, 8.631], [2.995, 5.756, 15.117], [5.004, 7.446, 12.751], [3.459, 10.0, 8.59], [0.436, 2.033, 14.166], [0.466, 3.497, 6.618], [2.461, 7.602, 8.57], [1.169, 3.211, 13.435], [6.526, 1.433, 5.527], [1.457, 5.994, 14.64], [8.234, 2.994, 7.28], [7.406, 9.95, 10.545], [9.153, 5.465, 6.55], [5.63, 6.059, 12.143], [7.588, 3.643, 14.936], [6.089, 9.77, 6.761], [6.768, 0.831, 11.094], [5.901, 0.976, 12.462], [8.081, 5.749, 8.869], [10.463, 9.185, 10.883], [0.862, 3.228, 11.816], [5.876, 3.805, 6.141], [0.52, 10.149, 15.412], [10.193, 7.596, 11.162], [5.78, 6.028, 10.512], [1.644, 3.977, 10.568], [10.291, 7.312, 7.863], [7.688, 7.738, 7.338], [4.943, 3.433, 7.452], [0.852, 6.96, 15.774], [8.811, 6.591, 7.671], [9.366, 3.856, 6.398], [3.839, 0.305, 6.096], [3.822, 8.521, 10.727], [5.399, 0.698, 6.493], [3.217, 3.68, 10.887], [9.564, 5.264, 12.168], [7.117, 5.907, 12.731], [3.221, 9.465, 15.59], [0.291, 6.271, 11.826], [8.068, 4.683, 12.23], [5.242, 8.067, 8.551], [7.501, 4.154, 10.783], [0.824, 4.465, 14.454], [3.756, 8.474, 9.122], [8.5, 3.417, 5.008], [6.584, 8.789, 7.928], [4.985, 2.278, 12.315], [1.18, 6.604, 13.14], [1.533, 9.385, 6.948], [3.312, 3.668, 7.241], [7.314, 9.8, 8.977], [6.829, 0.855, 13.742], [0.505, 9.265, 9.34], [5.182, 1.82, 7.683], [1.981, 10.353, 16.122], [7.88, 3.481, 13.312], [3.949, 3.486, 12.313], [1.046, 8.33, 8.126], [0.659, 9.919, 12.087], [8.55, 9.493, 23.457], [5.052, 0.428, 24.984], [8.761, 6.279, 17.84], [1.554, 10.369, 19.541], [1.58, 8.921, 21.126], [4.953, 5.171, 19.671], [8.515, 9.215, 21.323], [5.067, 9.225, 21.277], [10.325, 2.522, 20.871], [10.298, 5.361, 23.176], [1.546, 4.242, 23.461], [3.3, 0.105, 23.173], [3.299, 5.352, 23.166], [3.654, 8.933, 19.167], [10.3, 0.11, 23.165], [10.127, 3.796, 19.218], [1.564, 4.827, 19.352], [6.8, 6.828, 24.558], [1.548, 0.427, 24.986], [4.726, 5.221, 17.609], [5.097, 0.002, 19.385], [1.546, 2.869, 24.935], [3.392, 3.707, 19.404], [1.625, 4.285, 17.438], [5.045, 2.87, 24.939], [8.606, 5.302, 19.56], [3.298, 2.826, 22.979], [10.111, 9.101, 19.299], [6.851, 2.639, 20.865], [8.547, 5.68, 24.992], [3.034, 6.313, 19.572], [1.499, 3.921, 21.227], [1.585, 9.675, 17.602], [3.227, 0.974, 19.291], [10.299, 8.083, 22.978], [6.799, 8.082, 22.975], [6.761, 7.845, 20.817], [10.3, 6.831, 24.564], [5.049, 5.679, 24.98], [5.038, 6.661, 21.139], [10.3, 2.834, 22.978], [8.536, 3.965, 21.314], [3.3, 6.825, 24.554], [3.299, 8.078, 22.97], [10.301, 1.577, 24.559], [6.801, 0.109, 23.168], [6.8, 1.575, 24.563], [3.304, 2.372, 20.894], [6.837, 1.251, 19.339], [8.551, 0.427, 24.985], [1.549, 9.492, 23.457], [3.3, 1.575, 24.563], [10.139, 7.9, 20.9], [5.16, 3.936, 21.301], [8.549, 8.122, 24.931], [3.486, 7.898, 20.865], [5.049, 8.12, 24.928], [8.551, 2.869, 24.933], [5.049, 4.237, 23.46], [6.8, 5.356, 23.169], [8.55, 4.244, 23.463], [6.86, 9.203, 19.305], [1.538, 1.308, 21.162], [0.241, 6.309, 19.845], [1.552, 8.121, 24.93], [5.051, 9.491, 23.457], [5.079, 1.403, 20.98], [8.543, 0.011, 19.534], [1.552, 5.68, 24.987], [8.616, 1.43, 21.024], [6.794, 2.83, 22.982], [2.266, 1.448, 16.344], [8.204, 9.15, 15.078], [9.668, 8.396, 16.734], [3.611, 3.598, 16.151], [5.391, 0.426, 17.326], [6.724, 5.979, 16.956], [6.087, 3.314, 15.603], [8.481, 6.707, 21.02], [5.503, 7.606, 16.35], [3.223, 7.419, 17.036], [0.013, 1.173, 19.204], [5.81, 9.607, 15.273], [0.057, 2.417, 16.885], [9.454, 0.246, 13.635], [6.966, 1.902, 17.29], [6.924, 3.864, 19.124], [7.972, 5.107, 15.422], [8.598, 0.428, 17.539], [2.849, 3.174, 13.493], [6.631, 6.365, 19.3], [8.475, 2.477, 15.674]]}, "structure_after_r2SCAN": {"cell_angstrom": [10.5, 10.5, 30.0], "elements": "O O Si O Si Si Si O O O O Si O O O O O O O Si O Si O Si O Si Si O O Si O Si O O O O O Si O O Si O Si Si O O Si O O O O Si Si O O O Si O Si O O O O O O O O Si O Si Si O Hf O O Hf O Hf O O Hf O Hf O O O O O Hf Hf O O Hf O O O O Hf O O Hf O O O O O O O Hf Hf O O O O Hf O Hf O Hf Hf O O Hf Hf Hf O O Hf O O Hf O Hf O O O O Hf O Hf O O O O O Ac Ac O Eu O O O Ac O Ac Ac Ac Eu O O O O O O", "tags": "01110001101101101001010101101101101111000100010111111011000110001001110122111111122221211221121121211211112212212122222112221121222221112211212111111111111111111111", "positions_angstrom": [[1.367, 3.552, 9.039], [1.468, 5.368, 10.847], [6.8, 4.996, 9.601], [4.731, 4.724, 12.592], [2.68, 0.043, 7.244], [1.785, 3.06, 7.543], [7.221, 2.867, 5.928], [4.962, 10.042, 12.6], [8.983, 9.576, 11.033], [1.906, 1.447, 7.476], [6.526, 8.629, 11.126], [5.044, 8.642, 11.783], [5.672, 4.278, 8.631], [3.224, 5.401, 14.967], [5.083, 7.333, 12.75], [3.459, 10.0, 8.59], [0.693, 1.74, 14.158], [0.466, 3.497, 6.618], [2.461, 7.602, 8.57], [1.338, 2.936, 13.387], [6.526, 1.433, 5.527], [1.667, 5.701, 14.593], [8.234, 2.994, 7.28], [7.483, 9.807, 10.561], [9.153, 5.465, 6.55], [5.696, 5.932, 12.15], [7.972, 3.396, 14.863], [6.089, 9.77, 6.761], [6.976, 0.684, 11.231], [6.035, 0.84, 12.552], [8.081, 5.749, 8.869], [10.56, 9.057, 10.892], [0.968, 3.01, 11.782], [5.876, 3.805, 6.141], [0.745, 9.876, 15.453], [10.438, 7.449, 11.104], [5.854, 5.982, 10.524], [1.755, 3.81, 10.581], [10.291, 7.312, 7.863], [7.688, 7.738, 7.338], [4.943, 3.433, 7.452], [1.147, 6.59, 15.827], [8.811, 6.591, 7.671], [9.366, 3.856, 6.398], [3.839, 0.305, 6.096], [3.847, 8.473, 10.726], [5.399, 0.698, 6.493], [3.326, 3.416, 10.799], [9.648, 5.168, 12.084], [7.165, 5.698, 12.771], [3.441, 8.996, 15.449], [0.439, 6.13, 11.85], [8.174, 4.539, 12.198], [5.242, 8.067, 8.551], [7.56, 4.077, 10.736], [0.986, 4.222, 14.329], [3.756, 8.474, 9.122], [8.5, 3.417, 5.008], [6.584, 8.789, 7.928], [5.205, 2.183, 12.29], [1.265, 6.476, 13.197], [1.533, 9.385, 6.948], [3.312, 3.668, 7.241], [7.314, 9.8, 8.977], [6.861, 0.709, 13.904], [0.505, 9.265, 9.34], [5.182, 1.82, 7.683], [2.273, 9.93, 16.055], [8.097, 3.256, 13.207], [4.081, 3.303, 12.226], [1.046, 8.33, 8.126], [0.77, 9.844, 12.045], [8.938, 8.893, 23.351], [5.44, -0.172, 24.878], [9.096, 5.812, 17.841], [1.859, 9.832, 19.477], [1.947, 8.367, 21.043], [5.184, 4.68, 19.636], [8.896, 8.662, 21.243], [5.451, 8.684, 21.206], [10.69, 1.971, 20.789], [10.685, 4.761, 23.069], [1.933, 3.642, 23.355], [3.688, -0.495, 23.066], [3.686, 4.752, 23.06], [4.107, 8.336, 19.062], [10.688, -0.49, 23.058], [10.541, 3.24, 19.145], [1.909, 4.278, 19.284], [7.188, 6.228, 24.451], [1.936, -0.173, 24.879], [4.994, 4.731, 17.611], [5.467, -0.551, 19.288], [1.933, 2.269, 24.829], [3.719, 3.147, 19.366], [2.004, 3.869, 17.357], [5.432, 2.27, 24.833], [9.0, 4.749, 19.468], [3.685, 2.226, 22.873], [10.469, 8.56, 19.21], [7.238, 2.085, 20.748], [8.935, 5.081, 24.885], [3.338, 5.769, 19.594], [1.861, 3.349, 21.171], [1.963, 9.222, 17.549], [3.584, 0.359, 19.286], [10.686, 7.484, 22.872], [7.186, 7.482, 22.868], [7.126, 7.254, 20.716], [10.687, 6.231, 24.457], [5.437, 5.079, 24.874], [5.376, 6.148, 21.079], [10.688, 2.234, 22.871], [8.928, 3.401, 21.242], [3.688, 6.226, 24.448], [3.687, 7.478, 22.864], [10.688, 0.977, 24.453], [7.188, -0.491, 23.061], [7.188, 0.975, 24.456], [3.654, 1.776, 20.808], [7.193, 0.648, 19.3], [8.938, -0.173, 24.879], [1.937, 8.892, 23.35], [3.687, 0.975, 24.457], [10.494, 7.344, 20.795], [5.594, 3.406, 21.19], [8.936, 7.522, 24.824], [3.855, 7.392, 20.772], [5.436, 7.52, 24.822], [8.939, 2.269, 24.826], [5.436, 3.637, 23.354], [7.188, 4.757, 23.063], [8.937, 3.644, 23.356], [7.252, 8.606, 19.217], [1.886, 0.742, 21.105], [0.593, 5.73, 19.816], [1.939, 7.521, 24.823], [5.438, 8.891, 23.35], [5.449, 0.878, 20.886], [8.891, -0.518, 19.462], [1.939, 5.08, 24.88], [8.985, 0.88, 20.95], [7.182, 2.23, 22.876], [2.646, 1.014, 16.269], [8.418, 8.824, 14.949], [9.892, 8.015, 16.627], [3.904, 3.211, 15.969], [5.702, -0.057, 17.291], [7.033, 5.46, 16.872], [6.487, 3.226, 15.633], [8.848, 6.168, 20.923], [5.785, 7.119, 16.291], [3.483, 6.943, 16.989], [0.362, 0.632, 19.16], [5.984, 9.108, 15.126], [0.388, 1.926, 16.805], [9.564, 0.046, 13.666], [7.28, 1.485, 17.216], [7.514, 3.186, 18.948], [8.469, 4.847, 15.274], [8.973, 0.023, 17.492], [3.01, 2.904, 13.396], [6.974, 5.676, 19.317], [8.79, 2.14, 15.54]]}, "run_times": ["melt and quench of 2 cells with the learned potential PET-MAD, 64 runs (164 atoms): 3,180 to 7,196 s each on 4 vCPUs (AMD EPYC).", "r²SCAN relaxation in VASP, 128 runs (164 atoms): 1,221 to 12,076 s each on 16 vCPUs (AMD EPYC, Intel Xeon).", "HSE06 single point in VASP, 4 runs (164 atoms): 1,514 to 2,201 s each on 16 vCPUs (AMD EPYC)."]}